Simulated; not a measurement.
{"title": "A matched pair for the selective deposition of Ru: Ru(cymene)(chd), with SiMe₂(NMe₂)₂ as the inhibitor, on Ru(0001) and on SiO₂", "precursor": "Ru(cymene)(chd) [(1,3-cyclohexadiene)(p-cymene)ruthenium]", "inhibitor": "SiMe₂(NMe₂)₂ [bis(dimethylamino)dimethylsilane]", "co-reactant": "H₂ [hydrogen]", "series": ["Selective deposition: each precursor, after SiMe₂(NMe₂)₂ [bis(dimethylamino)dimethylsilane], on two surfaces. The first is bare Ru(0001), and the second is amorphous SiO₂ with 4.1 OH per nm²", "Selective deposition: Ru(cymene)(chd) [(1,3-cyclohexadiene)(p-cymene)ruthenium], after each inhibitor, on two surfaces. The first is bare Ru(0001), and the second is amorphous SiO₂ with 4.1 OH per nm²"], "method": "Plane-wave PAW DFT, on periodic slabs. Learned potentials quenched any glass and proposed the poses and paths, and r²SCAN+rVV10 refined the lowest, so it gives the structures, bond lengths and charges. The other functionals' energies are single points on those structures, with hybrids only where the slab has a gap. A lower pose or path may exist, and only a few sorts of first reaction were searched. On a layer those were up to three sorts at what is left of the surface, and one attack on the inhibitor.", "known_errors": "Such calculations failed our test of whether they predict a measured selectivity. A kinetic rule, which we fixed beforehand, turned their energies into a call of growth on one surface, on the other, or with no selectivity. It was right for 22 of 50 published cases (44%), where always saying “no selectivity” is right for 25. Of the 25 selective cases it got 6 and had 3 backwards, and it called 9 of the other 25 selective. Where all the functionals agreed it was right for 19 of 38. On 24 further cases it got 11, as does that same guess. This tests the slabs, the energies and that rule together, and says nothing of any one energy's accuracy. The simpler comparisons of rates that are given here weren't tested themselves, and neither they nor the methods' agreement should be read as a forecast of whether or where a film grows. Each surface is one small, ideal patch, which is taken to stay as it is. A rate is that of the most reactive site that was found, however scarce, so a face with few such sites can seem as reactive as one with many. Steps, grain boundaries, dirt, later reactions, the precursor's decomposition in the gas and the growth of nuclei are left out, so a ratio of first steps' rates isn't a film's selectivity. This method's transition states missed our check against measurements: r²SCAN+rVV10 put 18 of 19, mostly of small molecules on silicon and metals, lower against the gas than experiments do, and was off by 0.38 eV on average (76% of their mean size, or 3.7 decades in a rate at 250 °C), and rev-vdW-DF2 by 0.30 eV (59%). A second check judged r²SCAN+rVV10's mean errors by pass marks that we fixed beforehand. Its measurements are mostly of small molecules, and its desorptions mostly of weakly bound ones, near 200 K. The 55 free-energy barriers to desorption from metals were 22% off, mostly too high, which passes, but is no better than guessing one value for all (rev-vdW-DF2 was 30% off, mostly too low, and misses). Without Au and Ag r²SCAN+rVV10's error is 32%, which would miss. The 31 on bare oxides and graphite were 18% off, which passes (rev-vdW-DF2 was 29% off, and misses). The 20 prefactors of desorption were 1.5 decades off, mostly too high, which only just passes, but is no better than guessing one value for all. The 16 free-energy barriers to a first reaction on metals were 26% off, mostly too low, which misses (rev-vdW-DF2 was 26% off, mostly too low, and misses). The 14 free-energy barriers to a layer's decomposition on metals were 51% off, mostly too high, which misses, and is no better than guessing one value for all (rev-vdW-DF2 was 50% off, and misses). The worst was four times too high, in a perfect layer that left its fragments no free site, and 3 more layers gave no value. The 10 chances that a precursor reacts at a collision were 4.2 decades off, too high in 8, which misses, and is no better than guessing one value for all (rev-vdW-DF2 was 4.0 decades off, too high in 8, and misses). About half of those references are our estimates from the dose that saturates a face, whereas the calculation is for its best site. The 12 chances that H₂ or CH₄ reacts at a collision with a metal were 1.6 decades off, too high in 12, which passes (rev-vdW-DF2 was 1.0 decades off, too high in 10, and passes). The 43 full layers' densities were 27% off, which misses. On metals the outcome was right for 42 of 43 molecules that react on heating, and 18 of 27 that leave whole, which misses. Another 5 of its slowest cases hadn't ended. No rate was checked for a precursor of Mo, Ru or Hf, on a native oxide, or for any precursor on a layer. The SiO₂ slab isn't in its lowest form. The values here count from the slab as it was prepared, unless they say otherwise.", "definitions": "Energies are electronic ones, in eV, with no zero-point term. A binding energy, a top and a reaction energy count from the surface and the molecule apart, and are negative where they lie lower. A reaction's top is its highest saddle, or what stands in for one, and its products may lie higher still. Its barrier is that top above the whole molecule's bound state, as it's given. No barrier was searched between that state and the gas or a path's start, so the desorption barrier is taken as the binding's size. A reaction's values are those of the site where its path was followed, and its product may lie lower at another. A table of the fastest reaction's rates takes each method's own fastest at each temperature. But on a layer each reaction's way in from the gas was followed too, and gives the top where it's the harder step. A layer's loss counts from the intact layer, with any co-reactant apart. It's that of one of the better-held molecules, so a weaker one may go sooner, and the last ones later. A method that has no value for it is given r²SCAN+rVV10's in the fates. Those and the uptakes are a freshly dosed layer's, before any co-reactant. A star marks what is bound to the surface, and ·H a molecule or ligand that has taken up a hydrogen.", "rates": {"about": "Rates are by transition-state theory, from each named method's energies on r²SCAN+rVV10's structures, with a value for each temperature. The spread is the range of the methods' logarithms. rev-vdW-DF2 and optB88-vdW are close kin, so their agreement shows little. Gases are ideal, with their translation, rigid rotation, symmetry number and spin. Calculated vibrations are r²SCAN+rVV10's harmonic ones, of the whole molecule and of the surface's light atoms that it engages. A small imaginary one counts as real, and any under 50 cm⁻¹ is raised to that. Estimated vibrations come from a rule of ours, which turns a gas's rigid motions into soft vibrations and is fitted to calculated ones, so their prefactors are only typical ones. On 919 calculated states, most of them outside that fit, it misses the free energy's thermal part by 12% on average (about 13-fold in a rate at 280 °C), and by far more with bulky ligands, so it's shifted to match a like calculated state where there is one. For a bulky precursor that is bonded or reacting on an insulator's layer, that shift instead comes from fits of ours to how tightly its structure is held, made on about 4,000 calculated states. With each face left out in turn, they miss those states' thermal part by 5% on average (about threefold in a rate at 250 °C). They're less sure in the most crowded states, and at a top that is no saddle. On a conductor's layer the same fits are used, and are less sure, since they were made on insulators. They're corrected there by half of their mean miss on the clean face, for that precursor or else for others. Every site is taken to cover 0.2 nm², to match the calculated one, to ignore its neighbours and to trap each molecule that strikes it while it's empty. Desorption follows from that by detailed balance. “At once” marks a constant over kT/h, about 10¹³ s⁻¹, where this theory fails and no spread is given. A reaction's rate is how fast an unreacted site is converted for good, if that were its only reaction. A product can fall back until its by-product leaves, or until a further step uses it up, which is assumed to take a second. Only the time that a site spends unreacted is counted, so a rate can exceed that step's. A layer's group that leaves as a molecule counts as lost only once it's in the gas. An H atom that splits off an arriving molecule on a metal is assumed not to return. The rate includes the wait for a molecule, so it can't exceed the collisions, and methods that all reach that limit may still differ on the barrier. Tunnelling, other conformers and a weakly bound molecule's free gliding are left out, so the spread isn't the whole error. These are single steps on an ideal face, and not rates of growth.", "celsius": [150, 250, 350], "pressures_Pa": {"inhibitor": 100, "co-reactant": 100}}, "surfaces": {"Ru(0001)": {"is": "bare Ru(0001)", "work_function_eV": {"r²SCAN+rVV10": 5.15}}, "SiO₂": {"is": "amorphous SiO₂ with 4.1 OH per nm²", "note": "This is one patch of 1.5 nm² of one glass, whose sites differ from each other and from other patches'. It has strained small rings, and hollows about 5 Å deep.", "slab's_band_edges_from_the_vacuum_eV": {"r²SCAN+rVV10": {"highest_filled": -8.15, "lowest_empty": -1.93}, "HSE06-D3(BJ)": {"highest_filled": -9.09, "lowest_empty": -1.75}}}}, "precursor_on_the_clean_surfaces": {"SiO₂": {"cell": "1.45 nm², 101 atoms before the gas, 1×1 k-points and 540 eV", "whole_molecule": {"held_by": "no bond or hydrogen bond, going by distances", "shortest_distances_Å": {"its Ru to the face's H": 2.72}, "its_most_stretched_bond": "Ru–C, by 3%", "bader_charge_of_the_bound_molecule_e": 0.1, "binding_energy_eV": {"r²SCAN+rVV10": -1.28, "rev-vdW-DF2": -1.12, "optB88-vdW": -1.56, "HSE06-D3(BJ)": -1.37, "ωB97M-V": -1.41, "spread": "0.44 eV (34%)"}, "vibrations": "calculated", "desorption": {"log10_prefactor_per_second_at_250_C": 19.0, "log10_rate_constant_per_second": {"r²SCAN+rVV10": [5.4, 8.0, 9.8], "rev-vdW-DF2": [7.2, 9.5, 11.0], "optB88-vdW": [2.0, 5.2, 7.4], "HSE06-D3(BJ)": [4.3, 7.1, 9.0], "ωB97M-V": [3.8, 6.8, 8.7], "spread": [5.2, 4.3, 3.6]}}}, "fastest_reaction_by_r²SCAN+rVV10_at_250_C": {"equation": "O–H* + Ru(cymene)(chd) → O–Ru(cymene)(chd·H)*", "doubts": ["Some of these results are doubtful; see the notes after them."], "sort": "addition of the face's O–H to its chd ligand and its Ru", "lengths_at_its_top_Å": {"O–H, parting": 2.16, "H–C, forming": 1.1, "Ru–O, forming": 3.05}, "bader_charge_of_the_gas's_atoms_at_its_end_e": 0.79, "vibrations": "calculated", "log10_prefactor_per_second_at_250_C": 12.0, "notes_on_the_results": {"doubts": ["By r²SCAN+rVV10 at 250 °C its product mostly falls back, so its rate rests on the assumed further step, and would be higher if that is quicker.", "Its saddle is very loose, or another motion's."]}}, "other_reactions": [{"equation": "O–H* + Ru(cymene)(chd) → O–Ru(chd)(cymene·H)*", "doubts": ["Some of these results are doubtful; see the notes after them."], "notes_on_the_results": {"doubts": ["At 250 °C its product mostly falls back.", "A path with a saddle 0.20 eV lower was passed over, for its poorer product or its other stages.", "Its reaction energy is that of a lower form of the product, to which no way was calculated."]}}, {"equation": "Ru(cymene)(chd) → Ru(cymene)* + chd, with further changes of bonds", "doubts": ["Some of these results are doubtful; see the notes after them."], "notes_on_the_results": {"doubts": ["Its saddle is very loose, or another motion's.", "Bonds other than its own changed too, and the energies include that."]}}]}}, "inhibitor_on_the_clean_surfaces": {"Ru(0001)": {"cell": "1.01 nm², 64 atoms before the gas, 3×3 k-points and 510 eV", "whole_molecule": {"held_by": "2 bonds between its N and the face's Ru", "shortest_distances_Å": {"its N to the face's Ru": 2.3}, "its_most_stretched_bond": "Si–N, by 4%", "bader_charge_of_the_bound_molecule_e": 0.05, "binding_energy_eV": {"r²SCAN+rVV10": -2.08, "rev-vdW-DF2": -1.63, "optB88-vdW": -1.66, "spread": "0.45 eV (22%)"}, "vibrations": "calculated", "desorption": {"log10_prefactor_per_second_at_250_C": 20.5, "log10_rate_constant_per_second": {"r²SCAN+rVV10": [-3.6, 1.0, 4.1], "rev-vdW-DF2": [1.7, 5.3, 7.8], "optB88-vdW": [1.4, 5.0, 7.5], "spread": [5.3, 4.3, 3.7]}}}, "fastest_reaction_by_r²SCAN+rVV10_at_250_C": {"equation": "SiMe₂(NMe₂)₂ → C₆H₁₇N₂Si* + H*, by C–H scission", "doubts": ["Some of these results are doubtful; see the notes after them."], "sort": "scission of one of its C–H bonds", "lengths_at_its_top_Å": {"C–H, parting": 1.42}, "bader_charge_of_the_gas's_atoms_at_its_end_e": -0.55, "reaction_energy_eV": {"r²SCAN+rVV10": -2.75, "rev-vdW-DF2": -2.23, "optB88-vdW": -2.15, "spread": "0.60 eV (22%)"}, "vibrations": "calculated", "log10_prefactor_per_second_at_250_C": 12.3, "notes_on_the_results": {"doubts": ["Its reaction energy is that of a lower form of the product, to which no way was calculated."]}}, "other_reactions": [{"equation": "SiMe₂(NMe₂)₂ → SiMe₂(NMe₂)* + NMe₂*", "r²SCAN+rVV10": {"reaction_energy_eV": -2.41}, "notes_on_the_results": {"doubts": ["At 250 °C its product mostly falls back."]}}]}, "SiO₂": {"cell": "1.45 nm², 101 atoms before the gas, 1×1 k-points and 540 eV", "whole_molecule": {"held_by": "2 hydrogen bonds between its N and the face's H", "shortest_distances_Å": {"its N to the face's H": 1.6}, "bader_charge_of_the_bound_molecule_e": 0.17, "binding_energy_eV": {"r²SCAN+rVV10": -1.3, "rev-vdW-DF2": -1.23, "optB88-vdW": -1.45, "HSE06-D3(BJ)": -1.28, "ωB97M-V": -1.21, "spread": "0.24 eV (18%)"}, "vibrations": "calculated", "desorption": {"log10_prefactor_per_second_at_250_C": 20.2, "log10_rate_constant_per_second": {"r²SCAN+rVV10": [5.7, 8.5, 10.3], "rev-vdW-DF2": [6.5, 9.1, 10.9], "optB88-vdW": [3.9, 7.0, 9.1], "HSE06-D3(BJ)": [5.9, 8.6, 10.4], "ωB97M-V": [6.7, 9.3, 11.0], "spread": [2.8, 2.3, 1.9]}}}, "fastest_reaction_by_r²SCAN+rVV10_at_250_C": {"equation": "O–H* + SiMe₂(NMe₂)₂ → O–SiMe₂(NMe₂)* + HNMe₂", "sort": "exchange of its NMe₂ with the face's O–H", "lengths_at_its_top_Å": {"O–H, parting": 1.95, "H–N, forming": 1.02, "Si–O, forming": 2.2}, "desorption_barrier_of_the_by_product_eV": {"r²SCAN+rVV10": 0.41, "rev-vdW-DF2": 0.37, "optB88-vdW": 0.54, "HSE06-D3(BJ)": 0.41, "ωB97M-V": 0.45, "spread": "0.17 eV (41%)"}, "vibrations": "calculated", "log10_prefactor_per_second_at_250_C": 11.3}}}, "inhibitor_layers": {"Ru(0001)": {"form": "a layer of SiC₆H₁₇N₂ from SiMe₂(NMe₂)₂, held by C–Ru and N–Ru bonds (SiMe₂(NMe₂)₂ → SiC₆H₁₇N₂* + ½ H₂)", "molecules_in_the_cell": 3, "molecules_per_nm2": 1.9, "height_Å": 5.5, "bonds_to_the_face": {"C–Ru": {"for_each_molecule": 1.7, "mean_Å": 2.22}, "N–Ru": {"for_each_molecule": 1.3, "mean_Å": 2.29}}, "share_of_the_face_hidden_from_above": 0.93, "widest_opening_from_above_Å": 1.3, "widest_opening_with_one_missing_Å": 5.4, "energy_of_adding_the_first_eV": {"r²SCAN+rVV10": -2.2, "rev-vdW-DF2": -1.79, "optB88-vdW": -1.77, "spread": "0.43 eV (20%)"}, "loss_by_heat": {"equation": "C₆H₁₇N₂Si* → CH₂* + C₅H₁₅N₂Si*", "doubts": ["Only the scission of one of each molecule's Si–C bonds was searched. Its other bonds may part far sooner.", "Some of these results are doubtful; see the notes after them."], "reaction_energy_eV": {"r²SCAN+rVV10": -0.59, "rev-vdW-DF2": -0.53, "optB88-vdW": -0.32, "spread": "0.27 eV (46%)"}, "vibrations": "calculated and estimated", "log10_rate_of_crossing_its_top_per_molecule_per_second": {"r²SCAN+rVV10": [10.8, 11.1, 11.4], "rev-vdW-DF2": [10.8, 11.2, 11.4], "optB88-vdW": [8.9, 9.6, 10.1], "spread": [1.9, 1.6, 1.3]}, "notes_on_the_results": {"doubts": ["By r²SCAN+rVV10 at 250 °C its product mostly falls back, so its rate of crossing is an upper limit on its decomposing by this path.", "In C₆H₁₇N₂Si* → CH₂* + C₅H₁₅N₂Si* nothing was followed to the gas. Its products were reached by no joined path, and may still lie far above their lowest places. So the molecule may decompose nearly as fast as it crosses that top.", "Its reaction energy is that of a lower form of the product, to which no way was calculated."]}}, "loss_by_H₂": {"equation": "C₆H₁₇N₂Si* + H₂ → SiMe₂(NMe₂)₂ + H*", "doubts": ["Some of these results are doubtful; see the notes after them."], "reaction_energy_with_the_by_product_in_the_gas_eV": {"r²SCAN+rVV10": 0.63, "rev-vdW-DF2": 0.38, "optB88-vdW": 0.56, "spread": "0.25 eV (40%)"}, "vibrations": "calculated", "log10_rate_per_molecule_per_second": {"r²SCAN+rVV10": [0.7, 1.6, 2.1], "rev-vdW-DF2": [0.1, 0.9, 1.4], "optB88-vdW": [-0.5, 0.5, 1.1], "spread": [1.2, 1.1, 1.0]}, "notes_on_the_results": {"doubts": ["The layer is crowded, in that its weakest molecule gains 1.4 eV less than a lone one in r²SCAN+rVV10. Any one molecule's loss can relieve that, so a fast loss may only thin the layer."]}}}, "SiO₂": {"form": "a layer of SiC₄H₁₂N from SiMe₂(NMe₂)₂, held by Si–O bonds, in place of some of the face's H (SiMe₂(NMe₂)₂ + H* → SiC₄H₁₂N* + C₂H₇N)", "molecules_in_the_cell": 3, "molecules_per_nm2": 2.1, "height_Å": 3.8, "bonds_to_the_face": {"Si–O": {"for_each_molecule": 1.0, "mean_Å": 1.68}}, "share_of_the_face_hidden_from_above": 0.74, "widest_opening_from_above_Å": 4.0, "widest_opening_with_one_missing_Å": 6.1, "face's_protons_left_in_the_cell": {"O–H": 3}, "energy_of_adding_the_first_eV": {"r²SCAN+rVV10": -1.47, "rev-vdW-DF2": -1.4, "optB88-vdW": -1.56, "HSE06-D3(BJ)": -1.49, "ωB97M-V": -1.41, "spread": "0.16 eV (11%)"}, "loss_by_heat": {"equation": "C₄H₁₂NOSi* + H* → C₄H₁₃NOSi", "doubts": ["Some of these results are doubtful; see the notes after them."], "reaction_energy_with_the_by_product_in_the_gas_eV": {"r²SCAN+rVV10": 2.52, "rev-vdW-DF2": 2.26, "optB88-vdW": 2.59, "HSE06-D3(BJ)": 2.54, "ωB97M-V": 2.56, "spread": "0.33 eV (13%)"}, "vibrations": "calculated", "log10_rate_per_molecule_per_second": {"r²SCAN+rVV10": [-11.2, -6.6, -3.4], "rev-vdW-DF2": [-9.2, -4.9, -2.0], "optB88-vdW": [-10.5, -5.7, -2.6], "HSE06-D3(BJ)": [-10.9, -6.3, -3.2], "ωB97M-V": [-10.9, -6.3, -3.2], "spread": [2.0, 1.7, 1.4]}, "notes_on_the_results": {"doubts": ["Another proposed path, which might be lower, came to nothing in DFT.", "A path with a saddle 0.22 eV lower was passed over, for its poorer product or its other stages.", "The layer is crowded, in that its weakest molecule gains 0.5 eV less than a lone one in r²SCAN+rVV10. Any one molecule's loss can relieve that, so a fast loss may only thin the layer."]}}, "loss_by_H₂": {"equation": "C₄H₁₂NSi* + H₂ → C₄H₁₃NSi + H*", "doubts": ["Some of these results are doubtful; see the notes after them."], "reaction_energy_with_the_by_product_in_the_gas_eV": {"r²SCAN+rVV10": 1.38, "rev-vdW-DF2": 1.21, "optB88-vdW": 1.52, "HSE06-D3(BJ)": 1.34, "ωB97M-V": 1.49, "spread": "0.31 eV (22%)"}, "vibrations": "calculated", "log10_rate_per_molecule_per_second": {"r²SCAN+rVV10": [-27.7, -21.8, -17.7], "rev-vdW-DF2": [-26.4, -20.7, -16.8], "optB88-vdW": [-27.9, -21.9, -17.8], "HSE06-D3(BJ)": [-27.3, -21.4, -17.4], "ωB97M-V": [-30.0, -23.6, -19.2], "spread": [3.6, 2.9, 2.4]}, "notes_on_the_results": {"doubts": ["The layer is crowded, in that its weakest molecule gains 0.5 eV less than a lone one in r²SCAN+rVV10. Any one molecule's loss can relieve that, so a fast loss may only thin the layer."]}}}}, "precursor_on_a_full_layer": {"Ru(0001)": {"note": "These take the layer as given, though r²SCAN+rVV10 doesn't show it to stay at 150 or 250 or 350 °C.", "cell": "1.57 nm², with 178 atoms in the slab and its layer, 2×2 k-points and a cutoff of 510 eV", "whole_molecule": {"held_by": "no bond or hydrogen bond, going by distances", "shortest_distances_Å": {"its H to an inhibitor's N": 2.56}, "height_of_its_Ru_above_the_undisturbed_layer's_highest_heavy_atom_Å": 1.9, "bader_charge_of_the_bound_molecule_e": 0.0, "binding_energy_eV": {"r²SCAN+rVV10": -0.78, "rev-vdW-DF2": -0.64, "optB88-vdW": -0.96, "spread": "0.32 eV (41%)"}, "vibrations": "estimated", "desorption": {"log10_prefactor_per_second_at_250_C": 18.9, "log10_rate_constant_per_second": {"r²SCAN+rVV10": [11.0, 12.5, "at once"], "rev-vdW-DF2": [12.7, "at once", "at once"], "optB88-vdW": [8.8, 10.8, 12.1], "spread": [3.9, null, null]}}}, "fastest_reaction_by_r²SCAN+rVV10_at_250_C": {"equation": "Ru(cymene)(chd) → C₁₆H₂₁Ru* + H*, by C–H scission", "doubts": ["Some of these results are doubtful; see the notes after them."], "sort": "scission of one of its C–H bonds", "lengths_at_its_top_Å": {"C–H, parting": 1.63}, "reaction_energy_eV": {"r²SCAN+rVV10": 0.46, "rev-vdW-DF2": 0.98, "optB88-vdW": 0.76, "spread": "0.52 eV (113%)"}, "vibrations": "estimated", "log10_prefactor_per_second_at_250_C": 11.5, "notes_on_the_results": {"doubts": ["By r²SCAN+rVV10 at 250 °C its H could return within a second, so its rate holds only if that H is carried off.", "Its saddle wasn't followed down to the reactants and the products.", "The search moved inhibitors by up to 4.2 Å across the face, and the energies include that. No barrier to those moves was calculated, so the layer may block more than this shows."]}}, "other_reactions": [{"equation": "[C₆H₁₇N₂Si]* + Ru(cymene)(chd) → [C₆H₁₇N₂Si]Ru(cymene)* + chd, where the inhibitor's group is in square brackets", "notes_on_the_results": {"doubts": ["It rises to its products, with no saddle.", "In the learned potential its products didn't keep the equation's bonds while they lay together on the surface, so only their energy apart is given."]}}]}, "SiO₂": {"cell": "1.45 nm², with 152 atoms in the slab and its layer, 1×1 k-points and a cutoff of 540 eV", "doubts": ["Some of these results are doubtful; see the notes after them."], "not_searched": ["The clean face's reaction O–H* + Ru(cymene)(chd) → O–Ru(chd)(cymene·H)* wasn't searched here."], "whole_molecule": {"held_by": "no bond or hydrogen bond, going by distances", "shortest_distances_Å": {"its H to an inhibitor's H": 2.19}, "height_of_its_Ru_above_the_undisturbed_layer's_highest_heavy_atom_Å": 1.8, "bader_charge_of_the_bound_molecule_e": 0.01, "binding_energy_eV": {"r²SCAN+rVV10": -0.83, "rev-vdW-DF2": -0.73, "optB88-vdW": -1.17, "HSE06-D3(BJ)": -0.86, "ωB97M-V": -1.08, "spread": "0.44 eV (53%)"}, "vibrations": "estimated", "desorption": {"log10_prefactor_per_second_at_250_C": 18.9, "log10_rate_constant_per_second": {"r²SCAN+rVV10": [10.3, 12.0, 13.1], "rev-vdW-DF2": [11.5, 13.0, "at once"], "optB88-vdW": [6.3, 8.7, 10.4], "HSE06-D3(BJ)": [10.1, 11.8, 12.9], "ωB97M-V": [7.4, 9.6, 11.1], "spread": [5.2, 4.3, null]}}}, "fastest_reaction_by_r²SCAN+rVV10_at_250_C": {"equation": "[C₄H₁₂NSi]* + Ru(cymene)(chd) → [C₄H₁₂NSi]Ru(cymene)* + chd, where the inhibitor's group is in square brackets", "sort": "an attack at a lone pair of the inhibitor's N", "vibrations": "estimated", "notes_on_the_results": {"doubts": ["Its energy rises all the way to its products, with no transition state.", "In the learned potential its products didn't keep the equation's bonds while they lay together on the surface, so only their energy apart is given."]}}, "other_reactions": [{"equation": "O–H* + Ru(cymene)(chd) → O–Ru(cymene)(chd·H)*", "doubts": ["Some of these results are doubtful; see the notes after them."], "r²SCAN+rVV10": {"reaction_energy_eV": 0.52}, "notes_on_the_results": {"doubts": ["At 250 °C its product mostly falls back.", "Its saddle wasn't followed down to the reactants and the products."]}}], "notes_on_the_results": {"doubts": ["D3's coefficients for Ru switch near these structures, by a step of about 0.12 eV for each such atom, so HSE06-D3(BJ)'s values are less sure."]}}}, "precursor_on_a_layer_with_one_molecule_missing": {"Ru(0001)": {"note": "These take the layer as given, though r²SCAN+rVV10 doesn't show it to stay at 150 or 250 or 350 °C.", "cell": "1.57 nm², with 152 atoms in the slab and its layer, 2×2 k-points and a cutoff of 510 eV", "doubts": ["Some of these results are doubtful; see the notes after them."], "not_searched": ["No attack on the inhibitor was searched, since none of the usual sorts suits it and this precursor.", "The products of scission of its Ru–chd bond didn't keep their bonds as DFT relaxed them."], "whole_molecule": {"held_by": "no bond or hydrogen bond, going by distances", "shortest_distances_Å": {"its H to the face's Ru": 2.79}, "height_of_its_Ru_above_the_undisturbed_layer's_highest_heavy_atom_Å": 0.3, "bader_charge_of_the_bound_molecule_e": -0.09, "binding_energy_eV": {"r²SCAN+rVV10": -1.44, "rev-vdW-DF2": -1.21, "optB88-vdW": -1.59, "spread": "0.38 eV (26%)"}, "vibrations": "estimated", "desorption": {"log10_prefactor_per_second_at_250_C": 18.9, "log10_rate_constant_per_second": {"r²SCAN+rVV10": [3.1, 6.2, 8.2], "rev-vdW-DF2": [5.9, 8.4, 10.1], "optB88-vdW": [1.3, 4.7, 7.0], "spread": [4.6, 3.7, 3.1]}}}, "notes_on_the_results": {"doubts": ["The whole precursor also has a lower state between the inhibitors. In r²SCAN+rVV10 it lies at -1.47 eV from the gas, and a held structure on that way in at -0.37. The rates don't wait in it, and so may be too high where it's cool."]}}, "SiO₂": {"cell": "1.45 nm², with 135 atoms in the slab and its layer, 1×1 k-points and a cutoff of 540 eV", "not_searched": ["The clean face's reaction O–H* + Ru(cymene)(chd) → O–Ru(chd)(cymene·H)* wasn't searched here."], "whole_molecule": {"held_by": "no bond or hydrogen bond, going by distances", "shortest_distances_Å": {"its C to an inhibitor's H": 2.71}, "height_of_its_Ru_above_the_undisturbed_layer's_highest_heavy_atom_Å": 0.0, "bader_charge_of_the_bound_molecule_e": 0.02, "binding_energy_eV": {"r²SCAN+rVV10": -0.95, "rev-vdW-DF2": -0.85, "optB88-vdW": -1.3, "HSE06-D3(BJ)": -1.04, "spread": "0.45 eV (47%)"}, "vibrations": "estimated", "desorption": {"log10_prefactor_per_second_at_250_C": 18.9, "log10_rate_constant_per_second": {"r²SCAN+rVV10": [8.9, 10.9, 12.2], "rev-vdW-DF2": [10.1, 11.8, 12.9], "optB88-vdW": [4.8, 7.5, 9.3], "HSE06-D3(BJ)": [7.9, 11.5]}}}, "fastest_reaction_by_r²SCAN+rVV10_at_250_C": {"equation": "O–H* + Ru(cymene)(chd) → O–Ru(cymene)(chd·H)*", "doubts": ["Some of these results are doubtful; see the notes after them."], "sort": "addition of the face's O–H to its chd ligand and its Ru", "lengths_at_its_top_Å": {"O–H, parting": 1.44, "H–C, forming": 1.36, "Ru–O, forming": 3.38}, "reaction_energy_eV": {"r²SCAN+rVV10": -0.28, "rev-vdW-DF2": -0.09, "optB88-vdW": -0.72, "HSE06-D3(BJ)": -0.26, "spread": "0.63 eV (225%)"}, "vibrations": "estimated", "log10_prefactor_per_second_at_250_C": 12.3, "notes_on_the_results": {"doubts": ["By r²SCAN+rVV10 at 250 °C its product mostly falls back, so its rate rests on the assumed further step, and would be higher if that is quicker.", "The search met a form of the layer that lies 0.30 eV below the one that it was given, and its energies count from that."]}}, "other_reactions": [{"doubts": ["Some of these results are doubtful; see the notes after them."], "notes_on_the_results": {"doubts": ["Its top is a constrained structure, and no saddle.", "Its top is a structure with its bonds held at the far end of the learned potential's path, which was still rising there.", "The path was still rising at its top, so the true one may be higher, unless that rise was only the springs' strain.", "In the learned potential its products didn't keep the equation's bonds while they lay together on the surface, so only their energy apart is given.", "The search met a form of the layer that lies 0.30 eV below the one that it was given, and its energies count from that.", "Other bonds changed too, or an inhibitor was pushed up, and the energies include that."]}}], "notes_on_the_results": {"doubts": ["The search met a form of the layer that lies 0.30 eV below the one that it was given, and its energies count from that."]}}}, "comparison": {"about": "These are calculated steps on ideal slabs, and no forecast of whether or where a film grows, even where the methods agree. A rule that we built on such steps called 22 of 50 published cases of selective deposition rightly (44%), where always saying “no selectivity” gets 25. What follows comes from the same states as the rates above. The precursor's uptake is how often an empty site gains it for at least a second. Where the bound molecule stays that long, every collision is assumed to count, less any that a calculated saddle before that state turns back. Otherwise it's the collisions times the chance of its likeliest reaction that leaves its central atom there. It has a range where a product can fall back or carry that atom off, or where the whole molecule, if it ignored its neighbours, would fill most sites but leaves within a second, as the further step that uses that state up takes a second or no time. Where r²SCAN+rVV10 has a by-product leave within that second, its calculated exit is the further step, and gives no range. By our own criterion the inhibitor stays where a lone molecule takes the layer's form within 100 s at 100 Pa, and then can't return to the gas within a second. A form that loses an H to a metal, or an acidic one to a bare metallic nitride's N or a metal's adsorbed O (whose hop to the metal is assumed), stays instead unless it's over 0.2 eV uphill in free energy, with that H adsorbed or gone as H₂ at 0.1 Pa, and always where we lack the H's energy. The layer is then taken to be complete, unless heat removes one of its molecules, or takes one over the top of a scission on a metal (other than a β hydrogen's), within a second, which may only thin it, and the precursor then has no rate. Nor has it where a form that wouldn't last crosses such a top, or loses one of two fragments other than H, sooner than it returns to the gas. Otherwise, where no form stays the surface is taken to be clean, though a few molecules may still break there, and where only another form does, whose layer wasn't calculated, the precursor has no rate. A layer is full by our own cut-off on what a further molecule gains, and a missing molecule's site is as it was before the inhibitor came. Further bonds, cross-links and reactions of a molecule's leftover ligands are left out, and only a few sorts of loss were searched. A form that has given off a by-product is assumed not to return, though on a hydroxylated oxide it might, by taking a neighbouring OH's proton.", "the_inhibitor's_fate": {"Ru(0001)": {"note": "These leave out a possible way of decomposing, which wasn't searched.", "r²SCAN+rVV10": ["thins or decomposes", "thins or decomposes", "thins or decomposes"], "rev-vdW-DF2": ["thins or decomposes", "thins or decomposes", "thins or decomposes"], "optB88-vdW": ["thins or decomposes", "thins or decomposes", "thins or decomposes"]}, "SiO₂": {"r²SCAN+rVV10": ["stays", "stays", "stays"], "rev-vdW-DF2": ["stays", "stays", "stays"], "optB88-vdW": ["stays", "stays", "stays"], "HSE06-D3(BJ)": ["stays", "stays", "stays"], "ωB97M-V": ["stays", "stays", "stays"]}}, "log10_of_the_precursor's_uptake_on_Ru(0001)_over_that_on_SiO₂": {"without the inhibitor": {"r²SCAN+rVV10": ["1.3 to 7.1", "2.3 to 9.6", "3.1 to 9.4"], "rev-vdW-DF2": ["3.1 to 9.8", "3.9 to 11.0", "4.4 to 10.2"], "optB88-vdW": ["0.0 to 4.1", "0.0 to 6.6", "0.4 to 6.4"], "spread": [5.7, 4.4, 4.0]}}, "at_250_C": {"the inhibitor": "By r²SCAN+rVV10, on Ru(0001) the inhibitor thins or decomposes, and on SiO₂ it stays. On Ru(0001) heat breaks up a better-held molecule of the layer in very roughly 10^-11 s (C₆H₁₇N₂Si* → CH₂* + C₅H₁₅N₂Si*, -0.6 eV), though its fragments may rejoin. What that leaves can differ from the calculated gap. On Ru(0001) H₂ removes a better-held molecule of the layer in about 10^-2 s (C₆H₁₇N₂Si* + H₂ → SiMe₂(NMe₂)₂ + H*, +0.6 eV), which may only thin it, as it's crowded. What that leaves can differ from the calculated gap. On SiO₂ one more molecule would still lower the free energy, by up to 0.5 eV, so a real layer may be denser, and may block better. On SiO₂ each of its molecules keeps a reactive group on its Si, whose further reactions are left out.", "without the inhibitor": "By r²SCAN+rVV10, on Ru(0001) the precursor binds by 3.4 eV and stays, and is assumed to be taken up at every collision, which is an upper limit, as any barrier on its way in is left out. On Ru(0001) its bound state already has a bond far longer than in the gas, and so is partly reacted. On SiO₂ the precursor is taken up by reacting (O–H* + Ru(cymene)(chd) → O–Ru(cymene)(chd·H)*), at about 10^-5 s⁻¹, or at about 10^2 s⁻¹ if that product, which can fall back, is used up at once. On SiO₂ that reaction may have an easier way than the one that is given, so the rate may be too low. Its calculated uptake is at least tenfold faster on Ru(0001) by r²SCAN+rVV10 and rev-vdW-DF2, but left undecided between the two by optB88-vdW."}}, "run_times": {"about": "Measured hours of all the calculations that this pair draws on, most of which other records share. A card is a GPU.", "programs": ["dft", "dft", "PET-MAD-S 1.6.0", "dft-python", "simple-dftd3 1.7"], "r²SCAN+rVV10": {"core_hours": 2335.36, "card_hours": 0.55}, "rev-vdW-DF2": {"core_hours": 229.94}, "optB88-vdW": {"core_hours": 239.7}, "HSE06-D3(BJ)": {"core_hours": 40.8, "card_hours": 0.15}, "ωB97M-V": {"core_hours": 105.09, "card_hours": 0.31}, "searches, and other runs": {"core_hours": 909.88, "card_hours": 0.4}}}